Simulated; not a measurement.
{"fragment": "NH3", "formula": "H3N", "covered_by": "CH2CHCH2*, 3 in the cell, or 2.9 a nm²", "face": "Ru(0001)", "about": "Part of a network of reactions for the thermal atomic layer deposition of Ru on itself. The slab was cut from the crystal at rev-vdW-DF2's lattice (a = 2.711, c = 4.276 Å), and is 6.4 Å thick, with its lowest 50% of atoms held. In rev-vdW-DF2's tests of this slab with Cl, CO and an adatom, a finer k-mesh than the energies' moved an energy of adsorption by up to 0.01 eV (0.5%), a wider cell (where the site was the same) by 0.01 eV (0.6%), and more held layers by 0.07 eV (3.3%), where the percentages are of those energies' mean size.", "method": "Plane-wave PAW DFT in our DFT code. rev-vdW-DF2 made the structures and vibrations, from starts that learned potentials proposed, and r²SCAN+rVV10, optB88-vdW and RPBE are single points on those structures. optB88-vdW is close kin to rev-vdW-DF2, so their agreement shows little. RPBE has no dispersion, so it binds large fragments too weakly, to the slab and to each other. A star marks what is adsorbed. Energies are electronic, with no zero-point energy unless they say so. PET-MAD ran with D3 dispersion. The slab is Ru64, with its lowest 32 atoms held, in a cell of 1.02 nm² by 22.5 Å, with a dipole correction. Its k-mesh is 2×2 shifted for structures and 3×3 shifted for energies, which are extrapolated from a Gaussian smearing of 0.2 eV. Each energy had a search for lower electronic states. rev-vdW-DF2's also tested for a magnet, and the other methods have spin only where it found one. In a bond or a structure the slab's atoms are marked (s) and the layer's (l), and z is from the slab's highest atom under the layer alone. Atoms count as bonded within 1.22 times the sum of their covalent radii plus 0.1 Å, and hollows of different stacking aren't told apart. Wavenumbers are with the slab held still, so by the reduced mass the stretch of a bond to one of its atoms is too low, by up to about half where that atom is much the lighter. The layer is held still too, so the stretch of a heavy atom's bond to one of its light atoms can be several times too low. The layer's copies are spectators, and whatever the equation names is added to them. Every structure has that same count, which stay whole on the slab but are arranged anew, and its energy is taken against the layer alone, as its own search arranged it, which needn't be the lowest way. What is added can squeeze the spectators into the rest of a small cell, which can cost more than on a wide face at this coverage. Only a metal atom that is added, bare or in a complex, may bond to spectators, and not if one of its ligands is their like. Any other bond to one counts as another species, and so as another step. Whether such a layer would form, or last at a process's temperature, isn't tested here.", "the_layer_alone_in_rev-vdW-DF2": {"copies_by_their_bonds": {"C to 1 Ru (×3)": 2, "C to 1 Ru; C to 2 Ru (×2)": 1}}, "known_errors": ["Against 9 binding energies of H, O and small molecules on Ru, Rh and Ir, derived from measurements, the mean absolute error was 0.33 eV (29% of the mean size) in rev-vdW-DF2, 0.49 (43%) in r²SCAN+rVV10, 0.33 (29%) in optB88-vdW and 0.29 (25%) in RPBE. In rev-vdW-DF2, all of them were too strong. RPBE's error is mostly that of NH₃ and two alkanes, which it binds too weakly or not at all. In rev-vdW-DF2, 7 differences between them of over 0.2 eV (0.61 on average) were 25% off, and 100% had the right sign. So rev-vdW-DF2 missed our pass mark (0.2 eV and 25%, with differences under 50% off and 85% right in sign). Trends between faces are barely tested. No measured case had a halogen, a precursor or a large ligand, or was on Mo or a compound.", "That check is of clean faces. Among spectators only two values were checked, water's binding among O on Ru and CO's barrier to burning among O on Rh (with 0.44 of a layer, against the measured 0.5), and the mean absolute error was 0.18 eV (20% of the mean size) in rev-vdW-DF2, 0.33 (37%) in r²SCAN+rVV10, 0.18 (21%) in optB88-vdW and 0.27 (30%) in RPBE. These are too few for a pass.", "A lower arrangement may exist. A fragment that is no step's reactant has seldom had such a start.", "Of 161 random states and tops on covered faces, a search twice as long from another seed found one lower by over 0.1 eV for 29 (18%), by 1.12 eV at most, and only a higher one for 25. It found one for 1 of the 2 that had none.", "In 14 random cases with no spin in the narrower cells, VASP's r²SCAN+rVV10 gave the saddles' heights over their two ends within 0.008 eV of this program's on average (1.0% of their mean size), and 0.04 eV at worst."], "search": "The learned potential PET-MAD relaxed 72 starts, and then 32 changes to the lowest. Another learned potential relaxed the lowest again. DFT relaxed 5 of the proposed structures.", "reaction": "NH3(g) → NH3*", "its_energy_eV": {"covered": {"rev-vdW-DF2": -0.68, "r²SCAN+rVV10": -0.79, "optB88-vdW": -0.71, "RPBE": -0.04, "range": "0.75 eV, 135% of their mean size (0.11 eV without RPBE)", "signs": "agree"}, "clean": {"rev-vdW-DF2": -1.19, "r²SCAN+rVV10": -1.3, "optB88-vdW": -1.17, "RPBE": -0.64}}, "rise_from_the_clean_face_eV": {"rev-vdW-DF2": 0.51, "r²SCAN+rVV10": 0.51, "optB88-vdW": 0.45, "RPBE": 0.6, "range": "0.15 eV, 29% of their mean size (0.06 eV without RPBE)", "signs": "agree"}, "in_rev-vdW-DF2": {"bonded": "N to 1 Ru", "bonded_on_the_clean_face": "N to 1 Ru", "bonds_to_the_slab_Å": {"N1–Ru(s)": [2.21]}, "own_bonds_Å": {"N1–H2": 1.02, "N1–H3": 1.02, "N1–H4": 1.02}, "bader_charge_e": 0.12, "bader_charges_e": {"N1": -1.0, "H2": 0.37, "H3": 0.37, "H4": 0.38}, "work_function_eV": {"the_layer_alone": 3.92, "with_it": 3.54}, "wavenumbers_cm-1": "154 187 224 326 553 565 1107 1560 1579 3317 3430 3449", "to_the_nearest_spectators_Å": ["H3–H(l) 2.14", "H3–H(l) 2.16", "H2–H(l) 2.85"], "structure_Å": "N1 0.00 0.00 2.19; H2 0.92 0.38 2.45; H3 -0.14 -0.89 2.68; H4 -0.72 0.67 2.49; Ru(s) -0.07 -0.22 -0.01; H(l) 1.82 -1.74 2.53; H(l) -2.28 -1.15 2.50; H(l) 1.94 3.04 2.37"}, "run_times": ["a search for a fragment's layers with the learned potential PET-MAD (136 atoms): 3,846 s on 16 vCPUs (AMD EPYC).", "anneals by molecular dynamics, and relaxations with a learned potential, and not DFT (88 atoms): 125 s on one shared H100.", "relaxations with a learned potential, and not DFT, 2 runs (88 to 92 atoms): 2 s each on one shared H100.", "rev-vdW-DF2 relaxation of a slab in our DFT code, 9 runs (88 to 92 atoms): 64 to 271 s each on 16 vCPUs (AMD EPYC, Intel Xeon).", "rev-vdW-DF2 single point on a slab in our DFT code, with a search for lower electronic states, 4 runs (88 to 92 atoms): 33 to 490 s each on 16 vCPUs (AMD EPYC, Intel Xeon).", "a search for a fragment's poses with the learned potential PET-MAD (68 atoms): 71 s on 16 vCPUs (AMD EPYC).", "a search for a fragment's poses among spectators with the learned potential PET-MAD (92 atoms): 326 s on 16 vCPUs (Intel Xeon).", "r²SCAN+rVV10 single point on a slab in our DFT code, with a search for lower electronic states, 2 runs (88 to 92 atoms): 179 to 407 s each on 16 vCPUs (Intel Xeon).", "optB88-vdW single point on a slab in our DFT code, with a search for lower electronic states, 2 runs (88 to 92 atoms): 49 to 106 s each on 16 vCPUs (AMD EPYC, Intel Xeon).", "RPBE single point on a slab in our DFT code, with a search for lower electronic states, 2 runs (88 to 92 atoms): 78 to 93 s each on 16 vCPUs (Intel Xeon).", "rev-vdW-DF2 force constants of an adsorbate by finite differences in our DFT code (92 atoms): 304 s on 16 vCPUs (AMD EPYC)."]}